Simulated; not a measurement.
{"formula": "Ca3GeSi2O9", "space_group": "P-1", "property": "relaxed structure and formation energy", "method": {"name": "r²SCAN", "program": "dft", "known_error": "On oxides and halides in our tests, it missed measured formation enthalpies by 0.07 eV per atom and volumes by 1% on average. Its competing phases and elements may have used any of our builds. Put on one zero, their energies agreed within 0.13 meV per atom in nine of ten, but about one magnetic run in fifty ended in another state."}, "notes": ["A learned potential took the relaxation's first steps, and DFT finished it. No distortion of lower symmetry was looked for, except any that an order of spins or orbitals brings, so the crystal may be unstable against one.", "The hull is built from a list of measured and predicted phases of these elements, in the same method. Most of those were relaxed by a learned potential and then loosely by DFT, which in a few left the potential's cell as it was.", "A label such as Ca1 counts that element's sites, in the structure's order.", "Our list of phases has no other structure of this formula, so none was compared.", "The relaxed crystal is itself among the listed phases, one from the Materials Project.", "The gap in r²SCAN is typically 20 to 30% too narrow, by our tests."], "structure": {"cell": {"a": 7.141, "b": 7.398, "c": 7.987, "alpha": 103.35, "beta": 95.09, "gamma": 90.45}, "sites": [["Ca", "2i", 0.0323, 0.2564, 0.0067], ["Ca", "2i", 0.2659, 0.9206, 0.7099], ["Ca", "2i", 0.2668, 0.4319, 0.7074], ["Ge", "2i", 0.2279, 0.109, 0.3183], ["Si", "2i", 0.2265, 0.5522, 0.3191], ["Si", "2i", 0.4436, 0.7722, 0.1017], ["O", "2i", 0.0228, 0.0333, 0.1874], ["O", "2i", 0.0334, 0.5671, 0.2013], ["O", "2i", 0.238, 0.1259, 0.5347], ["O", "2i", 0.2305, 0.6358, 0.5229], ["O", "2i", 0.2738, 0.3306, 0.2801], ["O", "2i", 0.2989, 0.7237, 0.9304], ["O", "2i", 0.3323, 0.2362, 0.9064], ["O", "2i", 0.4024, 0.6383, 0.2368], ["O", "2i", 0.4158, 0.9874, 0.2156]], "relaxed_in": "r²SCAN", "before_relaxation": {"source": "a calculated one from the Materials Project", "space_group": "P-1", "cell": {"a": 7.203, "b": 7.492, "c": 8.093, "alpha": 103.22, "beta": 95.44, "gamma": 90.68}, "sites": [["Ca", "2i", 0.0289, 0.2535, 0.0037], ["Ca", "2i", 0.2615, 0.9204, 0.7009], ["Ca", "2i", 0.263, 0.4308, 0.7072], ["Ge", "2i", 0.2289, 0.1101, 0.3164], ["Si", "2i", 0.2311, 0.5474, 0.3144], ["Si", "2i", 0.4465, 0.7745, 0.1024], ["O", "2i", 0.0222, 0.0342, 0.1872], ["O", "2i", 0.0353, 0.5639, 0.1999], ["O", "2i", 0.2314, 0.1315, 0.5326], ["O", "2i", 0.2379, 0.6296, 0.5185], ["O", "2i", 0.2789, 0.3272, 0.2708], ["O", "2i", 0.3004, 0.7309, 0.9315], ["O", "2i", 0.3283, 0.2294, 0.901], ["O", "2i", 0.4062, 0.6332, 0.2311], ["O", "2i", 0.4196, 0.9854, 0.2244]]}}, "values": {"formation_energy_eV_per_atom": -3.02, "energy_above_hull_meV_per_atom": 10, "cohesive_energy_eV_per_atom": 6.02, "band_gap_eV": 5.12, "gap_is_direct": false, "least_direct_gap_eV": 5.28, "density_g_per_cm3": 3.19, "volume_Å3_per_atom": 13.63, "magnetic_order": "none", "dimensions_of_bonding": 3, "is_polar": false, "nearest_neighbours_Å": {"Si–O": 1.6, "Ge–O": 1.7, "Ca–O": 2.28}, "neighbours": {"Ca1": "7 O at 2.34 to 2.61 Å", "Ca2 and Ca3": "6 O at 2.28 to 2.53 Å", "Ge": "4 O at 1.70 to 1.78 Å [GeO₄ tetrahedron, angles 99 to 121°]", "Si1 and Si2": "4 O at 1.60 to 1.67 Å [SiO₄ tetrahedron, angles 102 to 122°]", "O1": "1 Ge at 1.73 Å and 3 Ca (1 at 2.29, 1 at 2.34 and 1 at 2.43 Å)", "O2, O6 and O7": "1 Si at 1.61 to 1.62 Å and 3 Ca at 2.32 to 2.53 Å", "O3": "1 Ge at 1.70 Å and 2 Ca at 2.29 and 2.36 Å", "O4": "1 Si at 1.60 Å and 2 Ca at 2.28 and 2.34 Å", "O5 and O9": "1 Si at 1.64 to 1.66 Å, 1 Ge at 1.77 to 1.78 Å (Si–O–Ge 135 to 148°) and 1 Ca at 2.35 to 2.61 Å", "O8": "2 Si at 1.66 and 1.67 Å (141° apart) and 1 Ca at 2.45 Å"}, "shortest_distances_of_other_pairs_Å": {"Ca–Si": 3.07, "Si–Si": 3.13, "Ca–Ge": 3.16, "Ge–Si": 3.18, "Ca–Ca": 3.51}, "lowest_mixture_of_other_formulas": [{"formula": "CaSiO3", "space_group": "P-1", "share_of_atoms": 0.667, "formation_energy_eV_per_atom": -3.277, "structure_is_from": "the Materials Project"}, {"formula": "CaGeO3", "space_group": "I4_1/a", "share_of_atoms": 0.333, "formation_energy_eV_per_atom": -2.536, "structure_is_from": "the Materials Project"}], "energy_above_that_mixture_meV_per_atom": 10}, "notes_on_the_results": {"notes": ["Through its 7 O, Ca1 shares edges with 6 Ca, 1 Ge and 1 Si, and corners with 1 Ge and 3 Si. Through its 6 O, Ca2 shares edges with 4 Ca and 1 Si, and corners with 3 Ge and 2 Si. Through its 6 O, Ca3 shares edges with 4 Ca and 1 Si, and corners with 1 Ge and 4 Si. Through its 4 O, Ge shares an edge with 1 Ca, and corners with 5 Ca and 2 Si. Through its 4 O, Si1 shares an edge with 1 Ca, and corners with 5 Ca, 1 Ge and 1 Si (Si–O–Si 141°). Through its 4 O, Si2 shares edges with 2 Ca, and corners with 4 Ca, 1 Ge and 1 Si (Si–O–Si 141°).", "The formation energy is relative to fcc Ca, diamond Ge, diamond Si and O₂ molecules.", "No moments survive from a start with parallel spins.", "The band gap is indirect, from the zone-boundary point k = (0.5, 0.5, −0.5) to Γ. The least direct gap lies at Γ. Here k is in the reciprocal axes of the conventional cell."]}, "run_times": {"relaxation_and_ground_state": ["The learned potential PET-MAD, first guess at the structure, which DFT may not use (30 atoms): 12 s on 4 vCPUs (Intel Xeon).", "r²SCAN single point, 2 runs (30 atoms): 19 s (24 k-points, spin-polarised) and 37 s (96 k-points) on 4 vCPUs.", "r²SCAN relaxation (30 atoms, 24 k-points, 5 steps): 22 s on 4 vCPUs (AMD EPYC 9R45).", "r²SCAN single point with band energies, 2 runs (30 atoms, 24 k-points): 3 s (bands at 29 k-points) and 3 s (bands at 105 k-points) on one H100 GPU.", "Together these used 6.0 vCPU-minutes and 6 s of an H100."]}}